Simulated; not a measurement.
{"formula": "Ba9In4N", "space_group": "I4/m", "property": "surface energy and work function", "of": {"face": "(1 0 0)", "termination": "half a plane of BaN, with Ba at 1.27 Å beneath it as cut"}, "method": {"name": "r²SCAN on a slab", "program": "dft"}, "notes": ["The cut leaves half of one plane on each side, and a face that ends in a whole plane can have very different values.", "The slab is bare and stoichiometric. A learned potential (PET-OMat) chose its cut and starting positions, from which r²SCAN relaxed it."], "caution": "Some of these results are doubtful; see the notes after them.", "structure": {"cell": {"a": 14.096, "c": 5.958}, "sites": [["Ba", "2a", 0, 0, 0], ["Ba", "8h", 0.1126, 0.3614, 0], ["Ba", "8h", 0.3331, 0.5898, 0], ["In", "8h", 0.1123, 0.7583, 0], ["N", "2b", 0, 0, 0.5]], "relaxed_in": "r²SCAN", "starting_structure": "a calculated one, made by putting other elements into a structure from the Materials Project or the Crystallography Open Database and relaxing it with the learned potential PET-OMat", "slab": {"atoms": 56, "thickness_A": 14.1, "surface_cell": {"a": 5.96, "b": 28.19, "gamma": 90.0}}}, "values": {"surface_energy_J_per_m2": null, "work_function_eV": null}, "ground_state": {"method": "r²SCAN", "program": "dft", "energy_above_hull_meV_per_atom": 18, "magnetic_order": "antiferromagnetic"}, "notes_on_the_results": {"notes": ["Those differ slightly, which adds to the error of any difference between the runs, and can by itself fail a check.", "The slab, or the cell that it's set against, may not have kept the crystal's state of spins and orbitals. So its figures are unreliable, and none is given as a value.", "The cut breaks 14.3 Ba–Ba (3.78 to 4.64 Å), 4.8 Ba–In (3.59 to 3.76 Å) and 2.4 Ba–N (2.67 Å) bonds per nm², besides 4.8 Ba–In (4.26 Å) contacts, for the two new faces together.", "The remaining notes are on the crystal's structure and ground state.", "DFT often gives a metal weak moments that the real one lacks, so this one's may not be real."], "on_the_method": {"known_error": "None applies, since it gives no value."}}, "run_times": {"this_property": ["The learned potential PET-OMat, first guess at the structure, which DFT may not use (14 atoms): 11 s on 4 vCPUs (AMD EPYC).", "The learned potential PET-OMat, screening and relaxations of candidate slabs, 4 runs: from 55 s (at most 96 atoms, 1 face) to 7.1 min (at most 96 atoms, 15 faces) on 16 vCPUs (AMD EPYC), summing to 11 min.", "r²SCAN relaxation in a fixed cell, 5 runs (spin-polarised, cell with vacuum): from 4.6 min (28 atoms, 21 k-points, 7 steps) to 32 min (56 atoms, 12 k-points, 7 steps) on 16 vCPUs, summing to 64 min.", "r²SCAN single point, 11 runs (spin-polarised): from 3.0 min (28 atoms, 200 k-points) to 43 min (56 atoms, 20 k-points, cell with vacuum) on 16 vCPUs, summing to 2.4 h.", "r²SCAN relaxation in a fixed cell (56 atoms, 14 k-points, spin-polarised, cell with vacuum, 7 steps): 4.2 h on 32 vCPUs (Intel Xeon).", "r²SCAN relaxation in a fixed cell, with its SCF unconverged, 2 runs (56 atoms, 14 k-points, spin-polarised, cell with vacuum): 77 min and 2.9 h (4 steps) on 32 vCPUs.", "r²SCAN relaxation in a fixed cell, out of memory (56 atoms, 14 k-points, spin-polarised, cell with vacuum): 3 s on 32 vCPUs (AMD EPYC).", "Together these used 326 vCPU-hours.", "These runs were for 6 cuts of its faces together."]}}